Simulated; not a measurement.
{"formula": "Cu2O(PO4)", "space_group": "Pnnm", "property": "refractive index and optical absorption", "method": {"name": "r²SCAN by independent particles, moved to HSE06's gap, without excitons, local fields, phonons or spin–orbit coupling", "program": "dft", "known_error": "We have no test on magnets, and in our tests on 54 other crystals with direct gaps over 1.2 eV, it missed the refractive index measured below the gap by 3% on average."}, "notes": ["HSE06 can hold up moments and open a false gap in a compound of more than divalent copper that is really a metal.", "The onsets share the error of HSE06's gap. In our tests on nine magnetic oxides of copper, HSE06's gap was always wider than the measured one, by 1.4 eV on average.", "The remaining notes are on the crystal's structure and ground state.", "r²SCAN can choose the wrong magnetic order, or give one to a crystal that really has none."], "caution": "Some of these results are doubtful; see the notes after them.", "values": {"refractive_index_at_long_wavelengths": 2.79, "electronic_permittivity": 7.78, "refractive_index_at_589_nm": 3.15, "refractive_index_at_589_nm_by_polarisation": {"along a": 4.56, "along b": 2.45, "along c": 1.73}, "birefringence_at_long_wavelengths": 0.752, "birefringence_at_589_nm": 2.867, "abbe_number": null, "onset_of_direct_absorption_at_1_per_μm_eV": 1.58, "onset_above_band_gap_eV": 0.01, "onset_of_direct_absorption_at_10_per_μm_eV": 1.63, "direct_absorption_at_589_nm_per_μm": 39, "efficiency_of_an_ideal_solar_cell_0.5_μm_thick_by_direct_absorption_percent": 30.7}, "structure": {"cell": {"a": 7.959, "b": 8.49, "c": 5.682}, "sites": [["Cu", "4e", 0, 0, 0.246], ["Cu", "4g", 0.3485, 0.1118, 0], ["P", "4g", 0.2732, 0.7482, 0], ["O", "4g", 0.1198, 0.0827, 0], ["O", "4g", 0.3705, 0.5852, 0], ["O", "4g", 0.4075, 0.8816, 0], ["O", "8h", 0.1686, 0.7578, 0.2226]], "relaxed_in": "r²SCAN", "starting_structure": "a calculated one from the Alexandria database"}, "ground_state": {"method": "r²SCAN", "program": "dft", "energy_above_hull_meV_per_atom": 38, "magnetic_order": "antiferromagnetic"}, "notes_on_the_results": {"notes": ["Every transition is moved up by 1.26 eV, which makes the least direct gap 1.58 eV, as in HSE06. That is also its band gap, to within 0.02 eV.", "The transition across r²SCAN's least direct gap is weak: its Kane energy 2|p|²/m is 0.06 eV, as a mean over polarisations (0.00 along a, 0.00 along b and 0.17 along c). Several states lie at each end, and the Kane energy is summed over those at one end. No transition at that point up to 3.0 eV higher has a mean Kane energy of 1 eV. But absorption is strong just above that gap, so the transition across the least direct gap doesn't describe the edge.", "Some polarisation reaches 1 per μm at 1.58 eV, and at 1.66 eV all of them do, a spread of 0.08 eV. By axis, it is first reached at 1.62 eV along a, 1.66 eV along b and 1.58 eV along c.", "Up to 9 eV, the mean ε₂, smoothed by 0.1 eV, has peaks of 14 at 1.8 eV and 0.78 at 8.2 eV.", "Light of 589 nm lies above the direct gap, so the index there is the real part of a complex one, which we haven't tested and which can change fast with the wavelength. The mean index doesn't rise from 656 nm to 486, where it is 3.06 and 2.33, so it has no Abbe number.", "Sunlight (AM1.5G) offers 26.4 mA/cm² above the band gap of 1.57 eV, of which a film 500 nm thick on a mirror, with no reflection at its front, absorbs 26.2. With only the radiative loss of a perfect absorber with that gap, a film's efficiency would be 30.7%. That is as uncertain as the absorption near the edge.", "The shift exceeds the gap that it corrects, so the strength of the absorption near the edge is uncertain. Where that absorption is strong, the index is uncertain too, even at long wavelengths. In a magnet one shift for all transitions is crude, and those within an ion's own shell, which colour many such crystals, are missing. Its magnetic order, with its orbitals, has less symmetry than the given structure, and so adds to any difference between polarisations. Domains, or warmth, would average that part out. Local fields, which are strong in a molecule or a molecular ion, would lower the index most along its bonds, and can halve the birefringence.", "The order of its spins splits polarisations that the given structure makes alike, so the spread of the onsets is unsure, and the birefringence may owe something to that order.", "The remaining notes are on the crystal's structure and ground state.", "In its magnetic order, a distortion shifts atoms by up to 0.01 Å, which is averaged out in the structure that is given.", "Without a U, the gap in r²SCAN of a compound with moments on an open d shell can be several times too narrow."]}, "run_times": {"this_property": ["HSE06 single point with band energies (64 atoms, 8 k-points, bands at 5 k-points, spin-polarised): 2.7 min on 32 vCPUs (AMD EPYC).", "r²SCAN single point with independent-particle optics (64 atoms, 64 k-points, 465 bands, k·p interpolation between the k-points, spin-polarised): 4.8 min on 16 vCPUs (AMD EPYC).", "r²SCAN single point with independent-particle optics (64 atoms, 64 k-points, 1 k-point for the optics, 72 empty bands, spin-polarised): 7.2 min on 16 vCPUs (AMD EPYC).", "Together these used 4.6 vCPU-hours."]}}